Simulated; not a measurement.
{"formula": "C18H26F12HgN2P2S2", "space_group": "P-1", "property": "Bader charges", "method": {"name": "r²SCAN+rVV10, with Bader's analysis of the density", "program": "our DFT code", "known_error": "In our tests on over 100 crystals, our DFT code's and VASP's mean charges of an element differed by 0.01 e in the median, and by about 0.3 e at most, in perchlorates, where our DFT code's match a calculation with all the electrons."}, "notes": ["Sites are numbered by element in the order of the structure's list, and are given only where an element's atoms differ by 0.05 e or more.", "A Bader charge is not an oxidation state: in a salt it's usually smaller, and in an alloy it also counts how the atoms share the space.", "Our own script averages the atoms' charges, and gives any maximum of the density on a bond between two like atoms of a non-metal or metalloid to those atoms.", "The values leave out spin–orbit coupling.", "The remaining notes are on the crystal's structure and ground state.", "In a crystal of molecules, the gap in r²SCAN+rVV10 was typically 35 to 45% narrower than by G₀W₀ in our tests."], "values": {"mean_charges_e": {"N": -1.05, "H": 0.09, "Hg": 0.61, "C": 0.08, "P": 4.0, "S": -0.19, "F": -0.83}, "charges_of_unlike_sites_e": {"C1": 0.22, "C2": 0.0, "C3": -0.15, "C4": -0.01, "C5": 0.01, "C6": 0.24, "C7": 0.23, "C8": -0.01, "C9": 0.18}, "mean_basin_volumes_Å3": {"N": 7.4, "H": 5.8, "Hg": 28.2, "C": 9.9, "P": 2.1, "S": 28.5, "F": 14.5}}, "structure": {"cell": {"a": 5.954, "b": 8.333, "c": 12.905, "alpha": 74.58, "beta": 81.85, "gamma": 87}, "sites": [["N", "2i", 0.3839, 0.6832, 0.6791], ["H", "2i", 0.0537, 0.6774, 0.6391], ["H", "2i", 0.0782, 0.7963, 0.7335], ["H", "2i", 0.0898, 0.5734, 0.7761], ["H", "2i", 0.1925, 0.5198, 0.0368], ["H", "2i", 0.3623, 0.552, 0.1905], ["H", "2i", 0.3725, 0.9513, 0.7592], ["H", "2i", 0.3654, 0.1696, 0.4329], ["H", "2i", 0.366, 0.4749, 0.3779], ["H", "2i", 0.3617, 0.5289, 0.5773], ["H", "2i", 0.3822, 0.9418, 0.6019], ["H", "2i", 0.3982, 0.4193, 0.7117], ["H", "2i", 0.3781, 0.8088, 0.5148], ["H", "2i", 0.4535, 0.0175, 0.0895], ["Hg", "1a", 0, 0, 0], ["C", "2i", 0.1305, 0.6831, 0.7096], ["C", "2i", 0.2893, 0.4166, 0.0808], ["C", "2i", 0.3107, 0.2671, 0.0509], ["C", "2i", 0.3871, 0.4353, 0.1685], ["C", "2i", 0.4358, 0.1362, 0.1096], ["C", "2i", 0.4512, 0.5268, 0.6455], ["C", "2i", 0.4503, 0.8278, 0.5833], ["C", "2i", 0.4657, 0.8463, 0.8033], ["C", "2i", 0.4921, 0.6969, 0.7737], ["P", "2i", 0.05, 0.8089, 0.3434], ["S", "2i", 0.1902, 0.2542, 0.9356], ["F", "2i", 0.0226, 0.9438, 0.228], ["F", "2i", 0.0386, 0.6591, 0.2865], ["F", "2i", 0.0607, 0.9593, 0.3993], ["F", "2i", 0.0744, 0.6744, 0.4579], ["F", "2i", 0.2233, 0.194, 0.6268], ["F", "2i", 0.3218, 0.8122, 0.3126]], "relaxed_in": "r²SCAN+rVV10", "starting_structure": "a measured one from the Crystallography Open Database"}, "ground_state": {"method": "r²SCAN+rVV10", "program": "our DFT code", "energy_above_hull_meV_per_atom": 110, "magnetic_order": "none"}, "notes_on_the_results": {"notes": ["The remaining notes are on the crystal's structure and ground state.", "Its volume ends 6% smaller than in the measured structure from which it began. The calculation leaves out thermal and zero-point expansion."]}, "run_times": {"this_property": ["Our DFT code, r²SCAN+rVV10 single point with Bader charges (63 atoms, 80 k-points): 63 s on 16 vCPUs (AMD EPYC)."]}}